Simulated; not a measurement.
{"formula": "Cs2RbFeCl6", "space_group": "Fm-3m", "property": "magnetic ground state among collinear orders", "method": {"name": "r²SCAN+U+rVV10 (U = 2.5 eV on Fe)", "program": "dft", "known_error": "On oxides and halides with a U in our tests, it told rightly whether a magnet has a net moment or is an antiferromagnet in 158 of 184, missed measured ordered moments by 0.3 μB on average, and gave an order to 10 of 11 that really have none. Its competing phases and elements may have used any of our builds. Put on one zero, their energies agreed within 0.13 meV per atom in nine of ten, but about one magnetic run in fifty ended in another state."}, "notes": ["The moments are spins alone, and a site's is that within a sphere whose radius is about 0.4 of its atom's shortest bond.", "In our tests on five chlorides and bromides, the gap in r²SCAN with a U was up to 1.5 eV too narrow."], "caution": "Some of these results are doubtful; see the notes after them.", "values": {"magnetic_order": "antiferromagnetic", "kind_of_order_is_decided_in_this_method": true, "net_moment_μB_per_formula_unit": 0.0, "site_moments_μB": {"Fe": [4.08, -4.08], "Cl": [0.1, -0.1]}, "list_of_orders": [{"order": "the ground state's order (spins opposed in half of the Fe–Fe pairs at 7.67 Å)", "energy_meV_per_magnetic_atom": -4.3}, {"order": "spins opposed in 2/3 of the Fe–Fe pairs at 7.67 Å", "energy_meV_per_magnetic_atom": -0.4}, {"order": "parallel spins", "energy_meV_per_magnetic_atom": 0}, {"order": "no moments", "energy_meV_per_magnetic_atom": 3178}]}, "structure": {"cell": {"a": 10.841}, "sites": [["Cs", "8c", 0.25, 0.25, 0.25], ["Rb", "4a", 0, 0, 0], ["Fe", "4b", 0.5, 0.5, 0.5], ["Cl", "24e", 0.2799, 0, 0]], "relaxed_in": "r²SCAN+U+rVV10 (U = 2.5 eV on Fe)", "starting_structure": "a calculated one from the Open Quantum Materials Database"}, "ground_state": {"method": "r²SCAN+U+rVV10", "program": "dft", "energy_above_hull_meV_per_atom": 24}, "notes_on_the_results": {"notes": ["By their coarse meshes of k-points, the list's energies can be several meV off.", "Spins are opposed in half of the Fe–Fe pairs at 7.67 Å and in all at 10.84 Å. The spins form alternating (111) layers, 6.3 Å apart. With its spins parallel, the net moment is 5.00 μB per formula unit, which counts the spin outside the spheres too.", "This is the lowest state found from four collinear starts. The list's distances and energies, per Fe, are from rougher runs with fewer k-points, on the structure relaxed from parallel spins. With the full k-points, and relaxed only where that promised a gain, this state lies 2.2 meV per Fe below parallel spins. Relaxing this order promised next to no gain, so its structure is the one to which the parallel start relaxed. In the list, the state at +3178 is a metal."]}}